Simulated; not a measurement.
{"formula": "LiPaNi4", "space_group": "F-43m", "property": "orbital make-up of the electronic states", "method": {"name": "r²SCAN, with Löwdin's projections of the states", "program": "our DFT code", "known_error": "In our tests on 61 crystals, our DFT code and VASP agreed within 0.05 eV on a centre and 1 point on a share nine times in ten, but another choice of orbitals often changes a share by 10 to 60% of itself, and typically moves a centre by 0.1 eV, or by 0.3 for an early metal's d and 0.7 for a metal's p."}, "notes": ["Our DFT code projects the states on free atoms' orbitals, made orthogonal by Löwdin's method, and our own script averages over energy, so counts and shares are approximate.", "A shell's centre is the mean energy of the middle 80% of its filled states, over all its element's atoms, and its marks are the means around their 10% and 90% points. Its count includes its share of the bonds, so a formally empty shell has one too.", "Energies are from the Fermi level, and states are counted down to −12 eV, or −17 for Pa 6d. A shell may have gaps between its marks, so its centre is a mean and needn't be a level. Weight in a distant band can pull a mark far out, and the centre too.", "In reality the 5f states of Pa are much changed by spin–orbit coupling and by correlation, which are left out, so their figures are only a rough guide.", "Densities of states are of both spins, and are converged to about 5%, except beside narrow peaks and in dips. Those at the Fermi level are averaged over about 0.1 eV, so beside a steep edge they take in its tail.", "The rest of the states lies in shells that aren't named, such as most elements' outer s, or in no orbital, as between the atoms. Most metals' empty p shells aren't projected on, so their neighbours' counts and shares take in part of that weight.", "The d shell of Pa is wide enough to take in part of the neighbours' states, so its weight in the filled states and at the Fermi level can be too high.", "The remaining notes are on the crystal's structure and ground state.", "Few compounds of Pa have been made, so a missing competing phase is likelier than usual.", "DFT can miss strong correlation in the 5f bands of protactinium, so the real states at the Fermi level may be quite different."], "structure": {"cell": {"a": 6.83}, "sites": [["Li", "4a", 0, 0, 0], ["Pa", "4c", 0.25, 0.25, 0.25], ["Ni", "16e", 0.6261, 0.6261, 0.6261]], "relaxed_in": "r²SCAN", "starting_structure": "a calculated one from the Open Quantum Materials Database"}, "values": {"filled_shells": {"Pa 6d": {"electrons_per_atom": 3.8, "centre_eV": -3.05, "lower_mark_eV": -4.9, "upper_mark_eV": -0.8}, "Pa 5f": {"electrons_per_atom": 1.7, "centre_eV": -1.73, "lower_mark_eV": -3.4, "upper_mark_eV": -0.3}, "Ni 3d": {"electrons_per_atom": 8.8, "centre_eV": -2.19, "lower_mark_eV": -3.7, "upper_mark_eV": -0.9}}, "states_at_the_fermi_level_per_eV_per_atom": 0.27, "mean_states_per_eV_per_atom_in_ranges_from_the_fermi_level": {"−1.5 to 0 eV": 1.49, "−0.3 to 0 eV": 0.89, "0 to 0.3 eV": 0.54, "0 to 1.5 eV": 1.58}, "shares_at_the_fermi_level_percent": {"Ni 3d": 61, "Pa 6d": 12, "Pa 5f": 11, "the rest": 16}, "states_at_the_fermi_level_per_eV_per_atom_of_its_element": {"Pa 6d": 0.2, "Pa 5f": 0.18, "Ni 3d": 0.25}}, "ground_state": {"method": "r²SCAN", "program": "our DFT code", "energy_above_hull_meV_per_atom": 0, "magnetic_order": "none"}, "notes_on_the_results": {"notes": ["Within 1.5 eV of the Fermi level the density of states, per eV and atom and averaged over about 0.1 eV, is highest (4.97) at +1.25 eV. It stays above half of that from +1.12 to +1.43 eV. Within 1.5 eV of the Fermi level it is lowest (0.23) at +0.05 eV."]}, "run_times": {"this_property": ["Our DFT code, r²SCAN single point with density of states (6 atoms, 9×9×9 k-mesh, 17×17×17 k-mesh for the density of states): 45 s on 4 vCPUs (Intel Xeon)."]}}